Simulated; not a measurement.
{"formula": "K3CuS2", "space_group": "R-3c", "property": "orbital make-up of the electronic states", "method": {"name": "r²SCAN+rVV10, with Löwdin's projections of the states", "program": "our DFT code", "known_error": "In our tests on 61 crystals, our DFT code and VASP agreed within 0.05 eV on a centre and 1 point on a share nine times in ten, but another choice of orbitals often changes a share by 10 to 60% of itself, and typically moves a centre by 0.1 eV, or by 0.3 for an early metal's d and 0.7 for a metal's p."}, "notes": ["Our DFT code projects the states on free atoms' orbitals, made orthogonal by Löwdin's method, and our own script averages over energy, so counts and shares are approximate.", "A shell's centre is the mean energy of the middle 80% of its filled states, over all its element's atoms, and its marks are the means around their 10% and 90% points. Its count includes its share of the bonds, so a formally empty shell has one too.", "Energies are from the valence-band top, and states are counted down to −12 eV, or −17 for K 3p and S 3p. A shell may have gaps between its marks, so its centre is a mean and needn't be a level. Weight in a distant band can pull a mark far out, and the centre too.", "The shares of the highest filled and the lowest empty state are means over any states that are degenerate with them. Those within 0.3 eV can differ, since a flatter band nearby can outweigh that state.", "The remaining notes are on the crystal's structure and ground state.", "r²SCAN+rVV10 puts Cu's and Ag's filled d levels too high, so such a compound's gap is typically 0.6 to 1.1 eV too narrow, and can close."], "caution": "Some of these results are doubtful; see the notes after them.", "structure": {"cell": {"a": 8.541, "c": 16.973}, "sites": [["K", "18e", 0.2798, 0, 0.25], ["Cu", "6b", 0, 0, 0], ["S", "12c", 0, 0, 0.1248]], "relaxed_in": "r²SCAN+rVV10", "starting_structure": "a calculated one, made by putting other elements into a structure from the Materials Project or the Crystallography Open Database and relaxing it with the learned potential PET-OMat"}, "values": {"filled_shells": {"K 3p": {"electrons_per_atom": 6.0, "centre_eV": -13.54, "lower_mark_eV": -13.7, "upper_mark_eV": -13.4}, "Cu 3d": {"electrons_per_atom": 9.8, "centre_eV": -1.39, "lower_mark_eV": -2.6, "upper_mark_eV": -0.2}, "S 3p": {"electrons_per_atom": 5.3, "centre_eV": -1.51, "lower_mark_eV": -3.1, "upper_mark_eV": -0.1}}, "shares_within_0.3_eV_of_the_valence_band_top_percent": {"S 3p": 55, "Cu 3d": 40, "the rest": 5}, "shares_within_0.3_eV_of_the_conduction_band_bottom_percent": {"Cu 3d": 9, "S 3p": 8, "the rest": 83}, "shares_of_the_highest_filled_state_percent": {"S 3p": 60, "Cu 3d": 37, "the rest": 3}, "shares_of_the_lowest_empty_state_percent": {"Cu 3d": 11, "S 3p": 5, "the rest": 84}}, "ground_state": {"method": "r²SCAN+rVV10", "program": "our DFT code", "energy_above_hull_meV_per_atom": 0, "magnetic_order": "none"}, "notes_on_the_results": {"notes": ["The highest energy at which K 3p holds most of the states is −13.37 eV, and the next band begins 1.65 eV above that.", "The rest of the states lies in shells that aren't named, such as most elements' outer s, or in no orbital, as between the atoms. At the conduction-band bottom it is so large that the named shells are a poor description. Most metals' empty p shells aren't projected on, so their neighbours' counts and shares take in part of that weight.", "The remaining notes are on the crystal's structure and ground state.", "Learned potentials relaxed some other structures of this formula and put them higher, and DFT didn't calculate them, so one may still be lower."]}, "run_times": {"this_property": ["Our DFT code, r²SCAN+rVV10 single point with density of states (12 atoms, 4×4×4 k-mesh, 8×8×8 k-mesh for the density of states): 17 s on 16 vCPUs (Intel Xeon)."]}}